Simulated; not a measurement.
{"formula": "Sr2ZnPdO5", "space_group": "Cmc2_1", "property": "point defect", "of": {"defect": "Zn vacancy"}, "method": {"name": "r²SCAN supercell at one k-point, searched from several starting structures in PBEsol, corrected for its size, and set against HSE06's band edges", "program": "VASP 6.6.1, with our DFT code for the band edges and the permittivity, and pydefect 0.10.1 for the correction"}, "notes": ["Charges from +2 to −2 were calculated, in a supercell of 90 atoms whose images lie 10.3 Å apart. There, at one mean-value k-point, away from Γ, VASP relaxed 38 defect structures with PBEsol, and then, with r²SCAN, the best at each charge that the defect held. A relaxation stops, often at its first step in the second functional, once it is predicted to gain under 4 meV more in the first or 8 meV in the second, and that gain is counted. One that runs out of steps may have up to 50 meV left. The size correction (after Kumagai and Oba) uses a static permittivity of 12.5 to 17.6 by axis.", "The remaining notes are on the crystal's structure and ground state.", "The gap of an oxide of Zn, Cd, In or tetravalent Sn in r²SCAN is often half the real one."], "caution": "Some of these results are doubtful; see the notes after them.", "values": {"host_band_gap_eV": 1.92, "stable_charges": [2, 1, 0, -1, -2], "transition_levels": [{"charges": "+2/+1", "above_valence_band_eV": 0.32, "below_conduction_band_eV": 1.6}, {"charges": "+1/0", "above_valence_band_eV": 0.82, "below_conduction_band_eV": 1.1}, {"charges": "0/-1", "above_valence_band_eV": 0.91, "below_conduction_band_eV": 1.01}, {"charges": "-1/-2", "above_valence_band_eV": 1.75, "below_conduction_band_eV": 0.17}], "formation_energy_with_fermi_level_at_valence_band_top_eV": {"+2": 1.45, "+1": 1.77, "0": 2.59, "-1": 3.5, "-2": 5.25}, "formation_energy_with_fermi_level_in_mid_gap_eV": 2.54, "growth_for_these_energies": {"chemical_potentials_from_elements_at_0_K_eV": {"Zn": -2.88}, "in_equilibrium_with": ["the phases into which the crystal would decompose, in its place", "solid ZnO from the Materials Project", "solid Sr₂Pd₃O₈ from Alexandria", "solid Sr₃ZnPdO₆ (structure by analogy)", "solid SrPd₃O₄ from the Materials Project"]}, "unpaired_electrons": {"+2": 0, "+1": 1, "0": 0, "-1": 1, "-2": 0}}, "structure": {"cell": {"a": 3.28, "b": 14.184, "c": 10.296}, "sites": [["Sr", "4a", 0, 0.0998, 0], ["Sr", "4a", 0, 0.1297, 0.3717], ["Zn", "4a", 0, 0.4496, 0.2193], ["Pd", "4a", 0, 0.2174, 0.6521], ["O", "4a", 0, 0.0723, 0.6232], ["O", "4a", 0, 0.2745, 0.0289], ["O", "4a", 0, 0.2989, 0.2735], ["O", "4a", 0, 0.358, 0.678], ["O", "4a", 0, 0.4989, 0.3881]], "relaxed_in": "r²SCAN", "starting_structure": "a calculated one from the Alexandria database"}, "ground_state": {"method": "r²SCAN", "program": "our DFT code", "energy_above_hull_meV_per_atom": 63, "magnetic_order": "none"}, "notes_on_the_results": {"notes": ["Aligned by the mean electrostatic potential, HSE06's valence-band top lies 0.91 eV below r²SCAN's, and its conduction-band bottom 0.35 eV above r²SCAN's, whose gap is 0.65 eV with the supercell's settings. Unless it is said below, a deep level stays put while those edges move, so its depth changes by that edge's shift.", "At a charge of −2, its 4 nearest O (at first 1.87 to 2.21 Å away) move by 0.1 to 0.3 Å outwards. At a charge of −1, with one unpaired electron and 72% of the atoms' spin on one O, its 4 nearest O (at first 1.87 to 2.21 Å away) move about 0.1 Å outwards. At a charge of 0, one O atom nearby moves 1.7 Å, and then has 1 O at 1.37 Å. At a charge of +1, with one unpaired electron and 71% of the atoms' spin on two O, one O atom nearby moves 1.9 Å, into the empty site, and then has 1 O at 1.41 Å. At a charge of +2, one O atom nearby moves 2.0 Å, into the empty site, and then has 1 O at 1.37 Å.", "By these energies the crystal can't form from O₂ at 1000 K and 1 bar (−1.10 eV for O), so, of the growths that its competing phases allow, the one that needs the least of that gas is taken, whether or not it is the best. These energies put the crystal 63 meV per atom above its competing phases of other formulas, so it is taken as level with them, which narrows the chemical potentials' range or fixes them.", "At a charge of 0 the defect can capture an electron from the conduction-band bottom, which frees 1.01 eV. Its luminescence isn't settled, since with the atoms held the charge of −1 didn't stay on the defect, so these numbers are only for information. The atoms then rearrange, by 9.4 amu^½ Å in mass-weighted distance, and give 1.01 eV to phonons, so the emission peaks at 0.00 eV. Of that relaxation, 0.06 eV is the correction for the cell's size, mostly for the ions' polarisation beyond it. The motion and its forces are only those within the cell. An atom moves by 1.5 Å or more, so that distance is too long if a like site lies nearer. By the forces that set off that motion, the phonons' mean energy is 17 meV, and so the Huang–Rhys factor is 61. That makes the band 0.30 eV wide at half its height in the cold, and 0.55 eV at 300 K. The two states' parabolas cross 0.00 eV up, which is the classical barrier to capture without light. Any error in HSE06's gap passes into these energies.", "At a charge of 0 or above, the vacancy's holes can bond the anions around it in many ways. So further starting structures brought those anions together, or moved one towards the empty site. The most promising new structures, if any, were also relaxed in r²SCAN, and count where it finds them clearly lower. A still lower one isn't ruled out. That near the conduction-band bottom, and at so high a charge, (−1/−2) may not lie in the gap at all, given the error of the correction for the cell's size.", "No growth is in equilibrium with so unstable a crystal. Its own atoms' chemical potentials are on average 0.06 eV higher than those that are used, and one element's may be many times that, which would shift the formation energies, but not the levels.", "The level (+2/+1) lies inside r²SCAN's own valence band, and would leave the gap if it moved with that edge to HSE06's. The level (+1/0) lies inside r²SCAN's own valence band, and would leave the gap if it moved with that edge to HSE06's. The level (−1/−2) lies inside r²SCAN's own conduction band, and would leave the gap if it moved with that edge to HSE06's. By this method, the last electron at a charge of −2 is bound hardly more deeply, if at all, than one that traps itself in the perfect crystal, which gains perhaps 0.32 eV with its self-interaction avoided. So it may belong or pass to the host, and that charge may not be stable. The charge 0 is stable by only 0.04 eV, which is within this method's error, so it may not be stable at all. Only the nearest neighbours are listed, so longer bonds may be left out."], "on_the_method": {"known_error": "This sort of defect wasn't checked systematically, but donors' levels deeper than 0.1 eV were 0.4 eV from measured ones on average, and anion vacancies' 0.6 eV; formation energies were 0.5 eV off for Schottky and Frenkel pairs, nearly all in halides, and a like calculation of neutral oxygen vacancies was 0.8 eV off."}}, "run_times": {"this_property": ["Our DFT code, r²SCAN single point (18 atoms, 81 k-points): 49 s on 4 vCPUs (Intel Xeon).", "Our DFT code, HSE06 single point with band energies (18 atoms, 80 k-points, bands at 4 k-points): 2.2 min on 16 vCPUs (AMD EPYC).", "Our DFT code, r²SCAN single point with band energies (18 atoms, 80 k-points, bands at 4 k-points): 23 s on 4 vCPUs (Intel Xeon).", "Our DFT code, r²SCAN DFPT Γ-point phonons, permittivity and Born charges with their ground state (18 atoms, 120 k-points, further k-points of its own for the field's response): 76 s on 16 vCPUs (AMD EPYC).", "pydefect, finite-size charge corrections, 36 runs: 2 to 3 s each on 4 vCPUs, summing to 80 s.", "Its runs, timed or not, include those on the perfect crystal, and any on an element, but not those behind its hull of competing phases."]}}